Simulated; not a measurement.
{"material": "K on H-terminated diamond(111)", "family": "contacts to diamond", "design": {"semiconductor": "diamond", "face": "(111)", "contact": "K", "termination": "H"}, "name": "K on H-terminated diamond(111)", "semiconductor": "diamond", "semiconductor_face": "(111)", "contact": "K", "contact_structure": "bcc", "contact_space_group": "Im-3m", "spin": "none, so any magnetic order is left out", "terminating_element": "H", "segregated_element": null, "method": "Periodic cells of alternating semiconductor and contact, each with two interfaces and its own orientation of the contact, which takes the strain. The learned potential PET-MAD chose each cell's endings and arrangement. Our DFT code then relaxed all but the semiconductor's middle in r²SCAN (PAW, 480 eV). A barrier joins r²SCAN's Fermi level to the bulk's HSE06 band edges through the electrostatic potential in that middle, with spin–orbit coupling in the valence edge. It and the interface energy are means of the cell's two interfaces. The interface energy is against the bulk semiconductor and the strained contact, whose strain energy is the learned potential's, at the chemical potentials given, which are in the middle of any range that is left free, and against the pure element for any added atoms. That with no reservoir has each cell at the potentials that favour it least, of those that the two crystals allow. A relaxation has settled once its forces are under 0.12 eV/Å and the next step promises under 0.03 eV, or once they are under 0.35 eV/Å and two steps have gained under 0.03 eV.", "check_against_measurements": {"summary": "This method failed its comparison with measurements on such contacts. Against published hole barriers of 38 contacts on bare or terminated diamond, it was 0.62 eV off (root mean square), and 0.31 eV too high on average. The difference between two contacts or terminations was 0.66 eV off, which ties with the 0.67 eV of predicting none. Compounds and interface energies are unchecked. That comparison came before terminated faces were made to keep their order, and a rerun of most of those cases was no better. The calculated gap is 5.30 eV, against a measured 5.47 (as quoted by Baumann and Nemanich, Journal of Applied Physics 83, 2072, 1998). So these values are this method's, and aren't known to be a real contact's.", "properties": {}}, "notes": ["the interface energy includes the added atoms' binding, against their own gas or crystal, so it can be negative", "every interface is clean and at 0 K; the search lets the outer 3 to 4 Å of each crystal mix, which for a reactive metal can take up most or all of the contact, as that may be only 11 Å thick", "the search is short and can miss the lowest arrangement, and the barriers have no image lowering or band bending", "the k-mesh is shifted to leave out the zone's centre, so states at a band's very edge aren't sampled; a negative barrier means that the Fermi level lies in the band, and its size is rough", "VASP supplied the band edges' small steps from the k-mesh to the true extrema, and the spin–orbit shift", "each face has one terminating atom for each of its outer atoms, and the search favoured arrangements that keep that layer on it under the contact"], "caution": "Some of these results are doubtful; see the notes after them.", "electron_barrier_eV": 3.15, "hole_barrier_eV": 2.15, "hse06_band_gap_eV": 5.3, "interface_energy_J_per_m2": -0.84, "interface_energy_with_no_reservoir_J_per_m2": -0.84, "values_are": "means over the cells", "cells_without_a_result": 0, "barrier_standard_error_eV": 0.07, "barrier_standard_error_is": "from the 0.14 eV by which such a contact's cells usually scatter", "chemical_potentials_against_the_elements_eV": {"C": 0.0, "K": 0.0}, "cells": [{"contact_face": "(110)", "contact_strains_percent": [-3.8, -5.7], "area_angstrom2": 54.9, "formula": "C200H20K12", "electron_barrier_eV": 3.21, "hole_barrier_eV": 2.09, "interface_energy_J_per_m2": -0.84, "k_mesh": [6, 2, 1], "largest_force_eV_per_angstrom": 0.072, "relaxation_settled": true, "thickest_mixed_layer_angstrom": 0.0, "contact_atoms": 12, "contact_atoms_over_3.6_angstrom_from_the_semiconductors": 12, "structure_from_the_learned_potential": {"lattice_angstrom": [[0.0, 4.361, 0.0], [-12.589, 0.0, 0.0], [4.282, 0.926, 38.908]], "species": ["K", "K", "K", "H", "H", "H", "H", "H", "H", "H", "H", "H", "H", "C", "C", "C", "C", "C", "C", "C", "C", "C", "C", "C", "C", "C", "C", "C", "C", "C", "C", "C", "C", "C", "C", "C", "C", "C", "C", "C", "C", "C", "C", "C", "C", "C", "C", "C", "C", "C", "C", "C", "C", "C", "C", "C", "C", "C", "C", "C", "C", "C", "C", "C", "C", "C", "C", "C", "C", "C", "C", "C", "C", "C", "C", "C", "C", "C", "C", "C", "C", "C", "C", "C", "C", "C", "C", "C", "C", "C", "C", "C", "C", "C", "C", "C", "C", "C", "C", "C", "C", "C", "C", "C", "C", "C", "C", "C", "C", "C", "C", "C", "C", "C", "C", "C", "C", "C", "C", "C", "C", "C", "C", "C", "C", "C", "C", "C", "C", "C", "C", "C", "C", "C", "C", "C", "C", "C", "C", "C", "C", "C", "C", "C", "C", "C", "C", "C", "C", "C", "C", "C", "C", "C", "C", "C", "C", "C", "C", "C", "C", "C", "C", "C", "C", "C", "C", "C", "C", "C", "C", "C", "C", "C", "C", "C", "C", "C", "C", "C", "C", "C", "C", "C", "C", "C", "C", "C", "C", "C", "C", "C", "C", "C", "C", "C", "C", "C", "C", "C", "C", "C", "C", "C", "C", "C", "C", "C", "C", "C", "C", "C", "C", "H", "H", "H", "H", "H", "H", "H", "H", "H", "H", "K", "K", "K", "K", "K", "K", "K", "K", "K"], "cartesian_positions_angstrom": [[-8.726, 2.241, -14.623], [-4.699, 4.387, -14.849], [-0.164, 0.085, -14.546], [-7.546, 4.362, -11.607], [-10.069, 0.002, -11.609], [-11.328, 2.182, -11.608], [-6.29, 2.182, -11.607], [-3.777, 2.183, -11.605], [-8.811, 2.179, -11.602], [-1.257, 2.182, -11.604], [-12.582, -0.001, -11.599], [-5.038, 0.0, -11.6], [-2.519, 4.362, -11.603], [-11.328, 2.18, -10.501], [-7.552, 0.001, -10.5], [-6.294, 2.181, -10.501], [-3.776, 2.18, -10.5], [-10.07, 0.0, -10.502], [-8.811, 2.182, -10.497], [-12.587, 0.0, -10.495], [-1.257, 2.181, -10.499], [-5.036, -0.0, -10.495], [-2.517, -0.0, -10.498], [-8.811, 0.727, -10.019], [-10.071, 2.908, -10.018], [-6.294, 0.728, -10.017], [-2.516, 2.906, -10.017], [-7.551, 2.908, -10.018], [-11.327, 0.728, -10.017], [-12.586, 2.906, -10.017], [-5.035, 2.907, -10.017], [-1.258, 0.727, -10.017], [-3.776, 0.726, -10.017], [-8.811, 0.727, -8.472], [-10.07, 2.906, -8.471], [-6.295, 0.726, -8.47], [-3.777, 0.727, -8.47], [-1.258, 0.727, -8.471], [-7.553, 2.908, -8.471], [-12.589, 2.907, -8.471], [-2.518, 2.907, -8.471], [-5.035, 2.908, -8.47], [-11.33, 0.725, -8.47], [-8.812, 3.634, -7.957], [-10.071, 1.453, -7.958], [-6.294, 3.633, -7.957], [-11.329, 3.632, -7.958], [-3.776, 3.634, -7.957], [-5.036, 1.454, -7.958], [-2.517, 1.453, -7.958], [-7.553, 1.454, -7.958], [-1.259, 3.634, -7.958], [-12.588, 1.454, -7.958], [-5.036, 1.454, -6.417], [-8.812, 3.634, -6.416], [-6.295, 3.635, -6.417], [-7.553, 1.454, -6.417], [-1.26, 3.635, -6.417], [-10.071, 1.453, -6.417], [-11.33, 3.634, -6.418], [-3.777, 3.634, -6.417], [-2.518, 1.454, -6.417], [-12.589, 1.452, -6.417], [-6.294, 2.181, -5.906], [-3.777, 2.18, -5.905], [-7.554, 0.0, -5.904], [-2.519, 4.362, -5.905], [-8.812, 2.18, -5.904], [-5.035, -0.0, -5.905], [-1.259, 2.181, -5.905], [-10.071, 4.36, -5.905], [0.0, -0.001, -5.904], [-11.33, 2.18, -5.906], [-6.294, 2.18, -4.366], [-3.777, 2.18, -4.365], [-5.036, 4.361, -4.365], [-7.553, -0.0, -4.364], [-1.258, 2.179, -4.365], [-8.812, 2.18, -4.365], [-2.518, -0.001, -4.365], [-10.071, 0.0, -4.365], [-12.588, -0.0, -4.365], [-11.33, 2.181, -4.365], [-3.776, 0.726, -3.852], [-5.035, 2.907, -3.852], [-1.259, 0.726, -3.852], [-2.518, 2.906, -3.852], [-11.33, 0.727, -3.852], [-0.0, 2.907, -3.852], [-8.812, 0.726, -3.852], [-10.071, 2.908, -3.852], [-6.294, 0.727, -3.852], [-7.553, 2.907, -3.852], [-3.777, 0.727, -2.313], [-5.036, 2.907, -2.313], [-1.259, 0.727, -2.313], [-2.518, 2.907, -2.313], [-11.33, 0.727, -2.313], [0.0, 2.907, -2.313], [-8.812, 0.727, -2.313], [-10.071, 2.907, -2.313], [-6.294, 0.727, -2.313], [-7.553, 2.907, -2.313], [-2.518, 1.454, -1.799], [-3.777, 3.634, -1.799], [0.0, 1.454, -1.799], [-1.259, 3.634, -1.799], [-10.071, 1.454, -1.799], [-11.33, 3.634, -1.799], [-7.553, 1.454, -1.799], [-8.812, 3.634, -1.799], [-5.036, 1.454, -1.799], [-6.294, 3.634, -1.799], [-2.518, 1.454, -0.257], [-3.777, 3.634, -0.257], [0.0, 1.454, -0.257], [-1.259, 3.634, -0.257], [-10.071, 1.454, -0.257], [-11.33, 3.634, -0.257], [-7.553, 1.454, -0.257], [-8.812, 3.634, -0.257], [-5.036, 1.454, -0.257], [-6.294, 3.634, -0.257], [-1.259, 2.18, 0.257], [-2.518, 4.361, 0.257], [-11.33, 2.18, 0.257], [0.0, 4.361, 0.257], [-8.812, 2.18, 0.257], [-10.071, 4.361, 0.257], [-6.294, 2.18, 0.257], [-7.553, 4.361, 0.257], [-3.777, 2.18, 0.257], [-5.036, 4.361, 0.257], [-1.259, 2.18, 1.799], [-2.518, 4.361, 1.799], [-11.33, 2.18, 1.799], [0.0, 4.361, 1.799], [-8.812, 2.18, 1.799], [-10.071, 4.361, 1.799], [-6.294, 2.18, 1.799], [-7.553, 4.361, 1.799], [-3.777, 2.18, 1.799], [-5.036, 4.361, 1.799], [0.0, 2.907, 2.313], [-1.259, 0.727, 2.313], [-10.071, 2.907, 2.313], [-11.33, 0.727, 2.313], [-7.553, 2.907, 2.313], [-8.812, 0.727, 2.313], [-5.036, 2.907, 2.313], [-6.294, 0.727, 2.313], [-2.518, 2.907, 2.313], [-3.777, 0.727, 2.313], [-0.0, 2.908, 3.852], [-1.259, 0.728, 3.852], [-10.071, 2.908, 3.852], [-11.33, 0.727, 3.852], [-7.554, 2.908, 3.852], [-8.813, 0.728, 3.852], [-5.036, 2.908, 3.852], [-6.295, 0.728, 3.852], [-2.518, 2.908, 3.852], [-3.777, 0.728, 3.852], [-8.812, 3.635, 4.364], [-2.518, 1.454, 4.364], [-10.072, 1.454, 4.364], [-3.777, 3.635, 4.364], [-11.33, 3.635, 4.365], [-1.259, 3.635, 4.364], [-0.0, 1.454, 4.365], [-5.036, 1.454, 4.365], [-7.554, 1.454, 4.364], [-6.295, 3.635, 4.364], [-3.777, 3.634, 5.905], [-10.073, 1.456, 5.905], [-8.814, 3.634, 5.905], [-11.33, 3.635, 5.906], [-2.518, 1.455, 5.905], [-1.261, 3.635, 5.906], [-12.59, 1.453, 5.905], [-5.037, 1.455, 5.906], [-7.553, 1.454, 5.905], [-6.294, 3.636, 5.905], [-1.259, 2.181, 6.418], [-2.519, 4.362, 6.418], [-12.59, -0.0, 6.419], [-8.812, 2.18, 6.417], [-7.555, 4.361, 6.418], [-10.072, 0.002, 6.418], [-3.777, 2.18, 6.418], [-5.035, 4.362, 6.418], [-6.295, 2.182, 6.418], [-11.332, 2.181, 6.418], [-1.259, 2.181, 7.964], [-2.518, 0.002, 7.964], [-12.591, 0.001, 7.965], [-8.813, 2.182, 7.964], [-7.555, 4.362, 7.964], [-10.073, 0.003, 7.964], [-11.332, 2.182, 7.964], [-3.777, 2.182, 7.964], [-5.035, 0.002, 7.964], [-6.294, 2.183, 7.965], [-2.518, 2.909, 8.444], [-1.26, 0.728, 8.449], [-11.332, 0.728, 8.446], [-10.072, 2.909, 8.442], [-3.776, 0.729, 8.448], [-6.295, 0.728, 8.443], [-12.59, 2.908, 8.446], [-5.036, 2.909, 8.446], [-8.814, 0.728, 8.446], [-7.554, 2.908, 8.446], [-2.519, 2.91, 9.549], [-10.069, 2.909, 9.546], [-11.332, 0.728, 9.552], [-1.26, 0.728, 9.554], [-6.295, 0.73, 9.548], [-12.592, 2.908, 9.552], [-3.774, 0.729, 9.554], [-5.033, 2.909, 9.553], [-8.814, 0.729, 9.552], [-7.556, 2.908, 9.552], [-2.239, 2.841, 12.69], [-10.328, 2.904, 12.499], [-6.342, 0.628, 12.542], [-8.135, 2.779, 16.531], [-4.068, 4.829, 16.462], [-12.299, 0.715, 16.287], [-6.226, 0.946, 20.395], [-2.099, 2.866, 20.118], [-10.368, 3.273, 20.529]]}, "structure_relaxed_in_r2scan": {"lattice_angstrom": [[0.0, 4.361, 0.0], [-12.589, 0.0, 0.0], [4.325, 0.893, 38.999]], "species": ["K", "K", "K", "H", "H", "H", "H", "H", "H", "H", "H", "H", "H", "C", "C", "C", "C", "C", "C", "C", "C", "C", "C", "C", "C", "C", "C", "C", "C", "C", "C", "C", "C", "C", "C", "C", "C", "C", "C", "C", "C", "C", "C", "C", "C", "C", "C", "C", "C", "C", "C", "C", "C", "C", "C", "C", "C", "C", "C", "C", "C", "C", "C", "C", "C", "C", "C", "C", "C", "C", "C", "C", "C", "C", "C", "C", "C", "C", "C", "C", "C", "C", "C", "C", "C", "C", "C", "C", "C", "C", "C", "C", "C", "C", "C", "C", "C", "C", "C", "C", "C", "C", "C", "C", "C", "C", "C", "C", "C", "C", "C", "C", "C", "C", "C", "C", "C", "C", "C", "C", "C", "C", "C", "C", "C", "C", "C", "C", "C", "C", "C", "C", "C", "C", "C", "C", "C", "C", "C", "C", "C", "C", "C", "C", "C", "C", "C", "C", "C", "C", "C", "C", "C", "C", "C", "C", "C", "C", "C", "C", "C", "C", "C", "C", "C", "C", "C", "C", "C", "C", "C", "C", "C", "C", "C", "C", "C", "C", "C", "C", "C", "C", "C", "C", "C", "C", "C", "C", "C", "C", "C", "C", "C", "C", "C", "C", "C", "C", "C", "C", "C", "C", "C", "C", "C", "C", "C", "C", "C", "C", "C", "C", "C", "H", "H", "H", "H", "H", "H", "H", "H", "H", "H", "K", "K", "K", "K", "K", "K", "K", "K", "K"], "cartesian_positions_angstrom": [[-8.752, 2.268, -15.002], [-4.684, 4.42, -15.094], [-0.241, 0.128, -14.868], [-7.545, 4.361, -11.614], [-10.073, -0.003, -11.615], [-11.327, 2.184, -11.616], [-6.296, 2.18, -11.614], [-3.774, 2.186, -11.614], [-8.809, 2.175, -11.612], [-1.258, 2.179, -11.616], [-12.581, -0.003, -11.61], [-5.034, 0.0, -11.611], [-2.516, 4.361, -11.616], [-11.329, 2.18, -10.511], [-7.554, -0.0, -10.511], [-6.294, 2.18, -10.511], [-3.777, 2.18, -10.511], [-10.071, 0.0, -10.511], [-8.812, 2.18, -10.509], [-12.588, -0.0, -10.506], [-1.26, 2.18, -10.511], [-5.036, -0.001, -10.508], [-2.518, -0.002, -10.511], [-8.812, 0.727, -10.023], [-10.071, 2.907, -10.024], [-6.295, 0.726, -10.023], [-2.519, 2.906, -10.024], [-7.553, 2.907, -10.024], [-11.329, 0.727, -10.023], [-12.589, 2.906, -10.024], [-5.036, 2.906, -10.024], [-1.26, 0.726, -10.023], [-3.777, 0.726, -10.024], [-8.812, 0.727, -8.476], [-10.07, 2.906, -8.476], [-6.294, 0.727, -8.476], [-3.777, 0.726, -8.476], [-1.26, 0.727, -8.476], [-7.553, 2.906, -8.476], [-12.589, 2.907, -8.476], [-2.519, 2.906, -8.476], [-5.035, 2.906, -8.476], [-11.329, 0.728, -8.476], [-8.812, 3.634, -7.963], [-10.07, 1.453, -7.962], [-6.294, 3.634, -7.964], [-11.329, 3.634, -7.964], [-3.777, 3.634, -7.964], [-5.034, 1.453, -7.963], [-2.518, 1.452, -7.963], [-7.553, 1.452, -7.963], [-1.26, 3.634, -7.963], [-12.589, 1.453, -7.963], [-5.035, 1.454, -6.421], [-8.812, 3.633, -6.422], [-6.294, 3.633, -6.422], [-7.553, 1.454, -6.421], [-1.26, 3.633, -6.421], [-10.07, 1.453, -6.422], [-11.329, 3.633, -6.421], [-3.776, 3.634, -6.422], [-2.518, 1.453, -6.422], [-12.589, 1.454, -6.421], [-6.294, 2.18, -5.908], [-3.776, 2.181, -5.909], [-7.553, -0.0, -5.908], [-2.518, 4.36, -5.908], [-8.812, 2.18, -5.908], [-5.035, -0.0, -5.909], [-1.26, 2.18, -5.908], [-10.07, 4.361, -5.907], [-0.0, -0.0, -5.908], [-11.329, 2.179, -5.907], [-6.294, 2.18, -4.367], [-3.777, 2.181, -4.367], [-5.036, 4.36, -4.368], [-7.554, -0.0, -4.366], [-1.259, 2.18, -4.366], [-8.812, 2.18, -4.367], [-2.517, -0.0, -4.367], [-10.071, -0.0, -4.366], [-12.588, -0.001, -4.366], [-11.33, 2.18, -4.366], [-3.777, 0.726, -3.854], [-5.036, 2.907, -3.852], [-1.259, 0.726, -3.853], [-2.518, 2.907, -3.853], [-11.33, 0.727, -3.852], [0.0, 2.907, -3.852], [-8.812, 0.728, -3.852], [-10.07, 2.906, -3.853], [-6.294, 0.727, -3.853], [-7.554, 2.906, -3.853], [-3.777, 0.727, -2.313], [-5.036, 2.907, -2.313], [-1.259, 0.727, -2.313], [-2.518, 2.907, -2.313], [-11.33, 0.727, -2.313], [0.0, 2.907, -2.313], [-8.812, 0.727, -2.313], [-10.071, 2.907, -2.313], [-6.294, 0.727, -2.313], [-7.553, 2.907, -2.313], [-2.518, 1.454, -1.799], [-3.777, 3.634, -1.799], [0.0, 1.454, -1.799], [-1.259, 3.634, -1.799], [-10.071, 1.454, -1.799], [-11.33, 3.634, -1.799], [-7.553, 1.454, -1.799], [-8.812, 3.634, -1.799], [-5.036, 1.454, -1.799], [-6.294, 3.634, -1.799], [-2.518, 1.454, -0.257], [-3.777, 3.634, -0.257], [0.0, 1.454, -0.257], [-1.259, 3.634, -0.257], [-10.071, 1.454, -0.257], [-11.33, 3.634, -0.257], [-7.553, 1.454, -0.257], [-8.812, 3.634, -0.257], [-5.036, 1.454, -0.257], [-6.294, 3.634, -0.257], [-1.259, 2.18, 0.257], [-2.518, 4.361, 0.257], [-11.33, 2.18, 0.257], [0.0, 4.361, 0.257], [-8.812, 2.18, 0.257], [-10.071, 4.361, 0.257], [-6.294, 2.18, 0.257], [-7.553, 4.361, 0.257], [-3.777, 2.18, 0.257], [-5.036, 4.361, 0.257], [-1.259, 2.18, 1.799], [-2.518, 4.361, 1.799], [-11.33, 2.18, 1.799], [0.0, 4.361, 1.799], [-8.812, 2.18, 1.799], [-10.071, 4.361, 1.799], [-6.294, 2.18, 1.799], [-7.553, 4.361, 1.799], [-3.777, 2.18, 1.799], [-5.036, 4.361, 1.799], [0.0, 2.907, 2.313], [-1.259, 0.727, 2.313], [-10.071, 2.907, 2.313], [-11.33, 0.727, 2.313], [-7.553, 2.907, 2.313], [-8.812, 0.727, 2.313], [-5.036, 2.907, 2.313], [-6.294, 0.727, 2.313], [-2.518, 2.907, 2.313], [-3.777, 0.727, 2.313], [-0.0, 2.908, 3.853], [-1.259, 0.727, 3.853], [-10.071, 2.908, 3.852], [-11.33, 0.727, 3.853], [-7.553, 2.908, 3.852], [-8.812, 0.727, 3.853], [-5.035, 2.908, 3.853], [-6.294, 0.727, 3.852], [-2.518, 2.908, 3.853], [-3.777, 0.727, 3.853], [-8.812, 3.634, 4.366], [-2.518, 1.454, 4.366], [-10.071, 1.455, 4.367], [-3.777, 3.634, 4.367], [-11.33, 3.634, 4.366], [-1.259, 3.634, 4.366], [-0.001, 1.454, 4.367], [-5.035, 1.454, 4.366], [-7.552, 1.454, 4.366], [-6.294, 3.635, 4.366], [-3.776, 3.634, 5.908], [-10.072, 1.454, 5.908], [-8.813, 3.635, 5.908], [-11.33, 3.634, 5.908], [-2.518, 1.454, 5.908], [-1.258, 3.635, 5.908], [-12.589, 1.454, 5.909], [-5.036, 1.454, 5.907], [-7.553, 1.454, 5.908], [-6.294, 3.635, 5.907], [-1.259, 2.181, 6.422], [-2.517, 4.361, 6.421], [-12.588, 0.001, 6.422], [-8.812, 2.181, 6.42], [-7.554, 4.361, 6.421], [-10.072, 0.0, 6.421], [-3.777, 2.18, 6.421], [-5.035, 4.361, 6.421], [-6.294, 2.182, 6.421], [-11.331, 2.181, 6.421], [-1.259, 2.181, 7.97], [-2.517, 0.001, 7.969], [-12.59, 0.0, 7.969], [-8.812, 2.181, 7.968], [-7.553, 4.362, 7.968], [-10.072, 0.001, 7.968], [-11.331, 2.181, 7.969], [-3.778, 2.18, 7.969], [-5.035, 0.001, 7.968], [-6.294, 2.182, 7.968], [-2.518, 2.908, 8.454], [-1.258, 0.727, 8.456], [-11.331, 0.727, 8.455], [-10.071, 2.908, 8.452], [-3.777, 0.727, 8.456], [-6.294, 0.728, 8.452], [-12.589, 2.909, 8.456], [-5.036, 2.908, 8.456], [-8.813, 0.727, 8.454], [-7.554, 2.908, 8.455], [-2.52, 2.905, 9.559], [-10.067, 2.903, 9.555], [-11.329, 0.727, 9.559], [-1.258, 0.726, 9.559], [-6.292, 0.729, 9.555], [-12.586, 2.91, 9.56], [-3.775, 0.726, 9.56], [-5.037, 2.908, 9.56], [-8.813, 0.728, 9.558], [-7.556, 2.909, 9.559], [-2.258, 2.876, 12.937], [-10.429, 2.871, 12.821], [-6.342, 0.655, 12.844], [-8.154, 2.794, 16.561], [-4.057, 4.827, 16.483], [-12.306, 0.786, 16.47], [-6.249, 0.971, 20.372], [-2.106, 2.839, 20.149], [-10.429, 3.307, 20.504]]}}, {"contact_face": "(211)", "contact_strains_percent": [-0.0, -5.7], "area_angstrom2": 32.9, "formula": "C108H12K5", "electron_barrier_eV": 3.2, "hole_barrier_eV": 2.1, "interface_energy_J_per_m2": -0.84, "k_mesh": [6, 4, 1], "largest_force_eV_per_angstrom": 0.191, "relaxation_settled": true, "thickest_mixed_layer_angstrom": 0.0, "contact_atoms": 5, "contact_atoms_over_3.6_angstrom_from_the_semiconductors": 5, "structure_from_the_learned_potential": {"lattice_angstrom": [[0.0, 4.361, 0.0], [-7.553, 0.0, 0.0], [-2.553, -0.363, 34.033]], "species": ["K", "H", "H", "H", "H", "H", "H", "C", "C", "C", "C", "C", "C", "C", "C", "C", "C", "C", "C", "C", "C", "C", "C", "C", "C", "C", "C", "C", "C", "C", "C", "C", "C", "C", "C", "C", "C", "C", "C", "C", "C", "C", "C", "C", "C", "C", "C", "C", "C", "C", "C", "C", "C", "C", "C", "C", "C", "C", "C", "C", "C", "C", "C", "C", "C", "C", "C", "C", "C", "C", "C", "C", "C", "C", "C", "C", "C", "C", "C", "C", "C", "C", "C", "C", "C", "C", "C", "C", "C", "C", "C", "C", "C", "C", "C", "C", "C", "C", "C", "C", "C", "C", "C", "C", "C", "C", "C", "C", "C", "C", "C", "C", "C", "C", "C", "H", "H", "H", "H", "H", "H", "K", "K", "K", "K"], "cartesian_positions_angstrom": [[0.012, 2.972, -12.518], [-5.032, 2.91, -9.55], [-2.518, 2.908, -9.55], [-6.29, 0.728, -9.553], [-1.26, 0.728, -9.553], [-3.774, 0.727, -9.551], [0.003, 2.91, -9.546], [-5.034, 2.907, -8.446], [-6.293, 0.729, -8.448], [-2.517, 2.906, -8.446], [-1.259, 0.727, -8.448], [-3.775, 0.725, -8.449], [-7.552, 2.91, -8.442], [-5.032, 1.454, -7.963], [-6.291, 3.636, -7.965], [-7.553, 1.454, -7.964], [-2.518, 1.453, -7.963], [-3.775, 3.632, -7.963], [-1.26, 3.635, -7.964], [-5.035, 1.453, -6.418], [-7.552, 1.454, -6.418], [-6.294, 3.635, -6.419], [-3.775, 3.633, -6.418], [-2.516, 1.454, -6.418], [-1.258, 3.634, -6.419], [-3.776, 2.18, -5.906], [-1.257, 2.181, -5.906], [-6.293, 2.181, -5.906], [-5.034, -0.001, -5.906], [-7.552, 0.0, -5.905], [-2.516, 4.361, -5.906], [-3.777, 2.181, -4.364], [-1.258, 2.181, -4.364], [-6.294, 2.18, -4.365], [-0.0, 0.0, -4.364], [-2.518, -0.001, -4.364], [-5.035, 0.0, -4.365], [-3.776, 0.727, -3.852], [-5.036, 2.908, -3.852], [-1.259, 0.727, -3.852], [-2.517, 2.906, -3.852], [-6.294, 0.726, -3.852], [-7.552, 2.908, -3.852], [-3.777, 0.727, -2.313], [-5.036, 2.907, -2.313], [-1.259, 0.727, -2.313], [-2.518, 2.907, -2.313], [-6.294, 0.727, -2.313], [-7.553, 2.907, -2.313], [-2.518, 1.454, -1.799], [-3.777, 3.634, -1.799], [0.0, 1.454, -1.799], [-1.259, 3.634, -1.799], [-5.036, 1.454, -1.799], [-6.294, 3.634, -1.799], [-2.518, 1.454, -0.257], [-3.777, 3.634, -0.257], [0.0, 1.454, -0.257], [-1.259, 3.634, -0.257], [-5.036, 1.454, -0.257], [-6.294, 3.634, -0.257], [-1.259, 2.18, 0.257], [-2.518, 4.361, 0.257], [-6.294, 2.18, 0.257], [0.0, 4.361, 0.257], [-3.777, 2.18, 0.257], [-5.036, 4.361, 0.257], [-1.259, 2.18, 1.799], [-2.518, 4.361, 1.799], [-6.294, 2.18, 1.799], [0.0, 4.361, 1.799], [-3.777, 2.18, 1.799], [-5.036, 4.361, 1.799], [0.0, 2.907, 2.313], [-1.259, 0.727, 2.313], [-5.036, 2.907, 2.313], [-6.294, 0.727, 2.313], [-2.518, 2.907, 2.313], [-3.777, 0.727, 2.313], [-0.0, 2.907, 3.852], [-1.26, 0.726, 3.852], [-5.037, 2.907, 3.852], [-6.295, 0.726, 3.852], [-2.518, 2.909, 3.853], [-3.777, 0.726, 3.852], [-3.778, 3.634, 4.364], [-5.036, 1.453, 4.364], [-6.295, 3.634, 4.365], [-2.518, 1.454, 4.363], [-7.554, 1.453, 4.365], [-1.258, 3.634, 4.365], [-6.295, 3.633, 5.906], [-3.779, 3.634, 5.905], [-5.038, 1.453, 5.905], [-7.554, 1.453, 5.906], [-2.52, 1.454, 5.904], [-1.26, 3.634, 5.906], [-5.037, 4.361, 6.419], [-6.295, 2.179, 6.419], [-3.779, 2.18, 6.418], [-0.001, -0.001, 6.419], [-1.26, 2.179, 6.418], [-2.52, 0.001, 6.417], [-5.037, 0.001, 7.964], [-6.295, 2.18, 7.964], [-3.778, 2.181, 7.963], [-1.262, 2.181, 7.963], [-2.519, 4.364, 7.962], [-0.002, 4.359, 7.964], [-6.297, 0.726, 8.447], [-5.037, 2.907, 8.447], [-2.52, 2.91, 8.442], [-3.779, 0.728, 8.446], [-1.259, 0.728, 8.446], [-7.555, 2.905, 8.446], [-6.296, 0.727, 9.549], [-2.518, 2.909, 9.546], [-5.039, 2.906, 9.55], [-3.78, 0.728, 9.55], [-1.258, 0.728, 9.55], [-7.552, 2.903, 9.549], [-2.552, 2.856, 12.542], [-6.333, 0.654, 14.699], [-2.575, 2.766, 17.025], [-6.322, 0.437, 19.489]]}, "structure_relaxed_in_r2scan": {"lattice_angstrom": [[0.0, 4.361, 0.0], [-7.553, 0.0, 0.0], [-2.564, -0.399, 34.053]], "species": ["K", "H", "H", "H", "H", "H", "H", "C", "C", "C", "C", "C", "C", "C", "C", "C", "C", "C", "C", "C", "C", "C", "C", "C", "C", "C", "C", "C", "C", "C", "C", "C", "C", "C", "C", "C", "C", "C", "C", "C", "C", "C", "C", "C", "C", "C", "C", "C", "C", "C", "C", "C", "C", "C", "C", "C", "C", "C", "C", "C", "C", "C", "C", "C", "C", "C", "C", "C", "C", "C", "C", "C", "C", "C", "C", "C", "C", "C", "C", "C", "C", "C", "C", "C", "C", "C", "C", "C", "C", "C", "C", "C", "C", "C", "C", "C", "C", "C", "C", "C", "C", "C", "C", "C", "C", "C", "C", "C", "C", "C", "C", "C", "C", "C", "C", "H", "H", "H", "H", "H", "H", "K", "K", "K", "K"], "cartesian_positions_angstrom": [[0.0, 2.942, -12.698], [-5.034, 2.906, -9.565], [-2.521, 2.908, -9.564], [-6.292, 0.726, -9.562], [-1.262, 0.725, -9.56], [-3.778, 0.727, -9.563], [-0.0, 2.903, -9.558], [-5.035, 2.906, -8.462], [-6.293, 0.726, -8.458], [-2.52, 2.907, -8.46], [-1.261, 0.727, -8.456], [-3.777, 0.727, -8.461], [-7.553, 2.905, -8.453], [-5.035, 1.454, -7.972], [-6.293, 3.633, -7.972], [-7.553, 1.45, -7.971], [-2.52, 1.455, -7.971], [-3.778, 3.635, -7.973], [-1.26, 3.632, -7.972], [-5.036, 1.453, -6.424], [-7.554, 1.455, -6.423], [-6.297, 3.633, -6.424], [-3.777, 3.635, -6.425], [-2.519, 1.453, -6.423], [-1.258, 3.634, -6.423], [-3.777, 2.182, -5.912], [-1.26, 2.18, -5.909], [-6.295, 2.18, -5.909], [-5.038, -0.001, -5.912], [-7.553, 0.001, -5.909], [-2.517, 4.36, -5.911], [-3.777, 2.179, -4.369], [-1.26, 2.182, -4.367], [-6.295, 2.18, -4.367], [-0.001, 0.002, -4.367], [-2.518, 0.0, -4.369], [-5.035, -0.001, -4.369], [-3.777, 0.726, -3.854], [-5.035, 2.907, -3.854], [-1.26, 0.728, -3.854], [-2.52, 2.908, -3.854], [-6.293, 0.726, -3.854], [-7.553, 2.909, -3.854], [-3.777, 0.727, -2.313], [-5.036, 2.907, -2.313], [-1.259, 0.727, -2.313], [-2.518, 2.907, -2.313], [-6.294, 0.727, -2.313], [-7.553, 2.907, -2.313], [-2.518, 1.454, -1.799], [-3.777, 3.634, -1.799], [0.0, 1.454, -1.799], [-1.259, 3.634, -1.799], [-5.036, 1.454, -1.799], [-6.294, 3.634, -1.799], [-2.518, 1.454, -0.257], [-3.777, 3.634, -0.257], [0.0, 1.454, -0.257], [-1.259, 3.634, -0.257], [-5.036, 1.454, -0.257], [-6.294, 3.634, -0.257], [-1.259, 2.18, 0.257], [-2.518, 4.361, 0.257], [-6.294, 2.18, 0.257], [0.0, 4.361, 0.257], [-3.777, 2.18, 0.257], [-5.036, 4.361, 0.257], [-1.259, 2.18, 1.799], [-2.518, 4.361, 1.799], [-6.294, 2.18, 1.799], [0.0, 4.361, 1.799], [-3.777, 2.18, 1.799], [-5.036, 4.361, 1.799], [0.0, 2.907, 2.313], [-1.259, 0.727, 2.313], [-5.036, 2.907, 2.313], [-6.294, 0.727, 2.313], [-2.518, 2.907, 2.313], [-3.777, 0.727, 2.313], [0.001, 2.909, 3.854], [-1.258, 0.728, 3.854], [-5.036, 2.907, 3.854], [-6.294, 0.727, 3.854], [-2.518, 2.907, 3.854], [-3.777, 0.726, 3.854], [-3.777, 3.633, 4.368], [-5.035, 1.454, 4.369], [-6.294, 3.635, 4.371], [-2.518, 1.453, 4.367], [-7.552, 1.455, 4.368], [-1.259, 3.634, 4.367], [-6.295, 3.635, 5.914], [-3.775, 3.634, 5.91], [-5.035, 1.453, 5.912], [-7.553, 1.456, 5.91], [-2.516, 1.455, 5.909], [-1.259, 3.637, 5.909], [-5.034, 4.36, 6.424], [-6.293, 2.181, 6.426], [-3.775, 2.18, 6.424], [-0.001, 0.003, 6.424], [-1.259, 2.183, 6.424], [-2.517, 0.002, 6.423], [-5.039, 0.002, 7.972], [-6.295, 2.187, 7.974], [-3.776, 2.182, 7.972], [-1.257, 2.182, 7.972], [-2.516, 4.363, 7.971], [0.004, 4.363, 7.972], [-6.294, 0.734, 8.46], [-5.034, 2.91, 8.46], [-2.517, 2.909, 8.457], [-3.778, 0.726, 8.456], [-1.256, 0.728, 8.459], [-7.553, 2.911, 8.463], [-6.294, 0.733, 9.563], [-2.517, 2.911, 9.563], [-5.036, 2.91, 9.563], [-3.778, 0.726, 9.56], [-1.256, 0.727, 9.563], [-7.553, 2.912, 9.566], [-2.551, 2.909, 12.742], [-6.342, 0.673, 14.85], [-2.574, 2.786, 17.047], [-6.349, 0.426, 19.256]]}}, {"contact_face": "(211)", "contact_strains_percent": [-0.0, -5.7], "area_angstrom2": 32.9, "formula": "C108H12K5", "electron_barrier_eV": 3.15, "hole_barrier_eV": 2.15, "interface_energy_J_per_m2": -0.84, "k_mesh": [6, 4, 1], "largest_force_eV_per_angstrom": 0.108, "relaxation_settled": true, "thickest_mixed_layer_angstrom": 0.0, "contact_atoms": 5, "contact_atoms_over_3.6_angstrom_from_the_semiconductors": 5, "structure_from_the_learned_potential": {"lattice_angstrom": [[0.0, 4.361, 0.0], [-7.553, 0.0, 0.0], [-2.628, 0.05, 34.041]], "species": ["K", "H", "H", "H", "H", "H", "H", "C", "C", "C", "C", "C", "C", "C", "C", "C", "C", "C", "C", "C", "C", "C", "C", "C", "C", "C", "C", "C", "C", "C", "C", "C", "C", "C", "C", "C", "C", "C", "C", "C", "C", "C", "C", "C", "C", "C", "C", "C", "C", "C", "C", "C", "C", "C", "C", "C", "C", "C", "C", "C", "C", "C", "C", "C", "C", "C", "C", "C", "C", "C", "C", "C", "C", "C", "C", "C", "C", "C", "C", "C", "C", "C", "C", "C", "C", "C", "C", "C", "C", "C", "C", "C", "C", "C", "C", "C", "C", "C", "C", "C", "C", "C", "C", "C", "C", "C", "C", "C", "C", "C", "C", "C", "C", "C", "C", "H", "H", "H", "H", "H", "H", "K", "K", "K", "K"], "cartesian_positions_angstrom": [[0.019, 2.982, -12.538], [-6.292, 0.729, -9.552], [-5.036, 2.903, -9.552], [-1.26, 0.727, -9.553], [-2.513, 2.907, -9.552], [-3.773, 0.722, -9.552], [0.001, 2.906, -9.543], [-6.294, 0.728, -8.448], [-5.035, 2.906, -8.449], [-1.261, 0.726, -8.448], [-2.517, 2.908, -8.449], [-3.774, 0.726, -8.449], [0.0, 2.907, -8.441], [-5.034, 1.452, -7.965], [-6.292, 3.635, -7.964], [-2.517, 1.455, -7.963], [-3.777, 3.633, -7.965], [-0.001, 1.451, -7.963], [-1.259, 3.634, -7.962], [-5.035, 1.452, -6.422], [0.001, 1.452, -6.419], [-6.294, 3.634, -6.42], [-2.519, 1.453, -6.419], [-3.777, 3.634, -6.42], [-1.26, 3.632, -6.418], [-5.036, -0.0, -5.906], [-6.293, 2.181, -5.906], [-3.778, 2.18, -5.907], [-7.553, 4.36, -5.905], [-2.518, 4.36, -5.905], [-1.258, 2.178, -5.906], [-5.036, 4.36, -4.363], [-6.295, 2.179, -4.363], [-3.777, 2.18, -4.364], [-1.259, 2.18, -4.364], [-2.518, 0.0, -4.362], [-7.554, 0.0, -4.362], [-3.777, 0.726, -3.851], [-5.036, 2.906, -3.851], [-1.259, 0.727, -3.851], [-2.518, 2.906, -3.851], [-6.295, 0.726, -3.851], [-7.554, 2.907, -3.852], [-3.777, 0.727, -2.313], [-5.036, 2.907, -2.313], [-1.259, 0.727, -2.313], [-2.518, 2.907, -2.313], [-6.294, 0.727, -2.313], [-7.553, 2.907, -2.313], [-2.518, 1.454, -1.799], [-3.777, 3.634, -1.799], [0.0, 1.454, -1.799], [-1.259, 3.634, -1.799], [-5.036, 1.454, -1.799], [-6.294, 3.634, -1.799], [-2.518, 1.454, -0.257], [-3.777, 3.634, -0.257], [0.0, 1.454, -0.257], [-1.259, 3.634, -0.257], [-5.036, 1.454, -0.257], [-6.294, 3.634, -0.257], [-1.259, 2.18, 0.257], [-2.518, 4.361, 0.257], [-6.294, 2.18, 0.257], [0.0, 4.361, 0.257], [-3.777, 2.18, 0.257], [-5.036, 4.361, 0.257], [-1.259, 2.18, 1.799], [-2.518, 4.361, 1.799], [-6.294, 2.18, 1.799], [0.0, 4.361, 1.799], [-3.777, 2.18, 1.799], [-5.036, 4.361, 1.799], [0.0, 2.907, 2.313], [-1.259, 0.727, 2.313], [-5.036, 2.907, 2.313], [-6.294, 0.727, 2.313], [-2.518, 2.907, 2.313], [-3.777, 0.727, 2.313], [0.0, 2.908, 3.851], [-1.259, 0.726, 3.851], [-5.036, 2.907, 3.851], [-6.295, 0.726, 3.851], [-2.518, 2.908, 3.852], [-3.778, 0.727, 3.851], [-6.295, 3.634, 4.363], [-3.777, 3.634, 4.363], [-1.259, 3.634, 4.363], [-5.037, 1.453, 4.362], [-2.518, 1.453, 4.362], [-0.0, 1.454, 4.363], [-3.778, 3.632, 5.907], [-5.037, 1.454, 5.905], [-1.261, 3.635, 5.907], [-2.517, 1.454, 5.905], [-6.294, 3.636, 5.907], [0.0, 1.451, 5.906], [-2.52, 4.362, 6.42], [-5.035, 0.001, 6.421], [-7.554, 4.359, 6.42], [-1.257, 2.18, 6.419], [-3.776, 2.179, 6.419], [-6.296, 2.181, 6.42], [-5.036, 4.36, 7.964], [-0.0, 4.36, 7.964], [-2.518, 0.0, 7.963], [-1.258, 2.181, 7.963], [-3.778, 2.181, 7.963], [-6.295, 2.18, 7.964], [-2.519, 2.907, 8.441], [-6.296, 0.727, 8.451], [-1.259, 0.727, 8.445], [0.0, 2.908, 8.447], [-3.777, 0.726, 8.445], [-5.036, 2.908, 8.448], [-2.518, 2.9, 9.544], [-6.295, 0.746, 9.554], [-1.26, 0.724, 9.55], [-0.002, 2.921, 9.55], [-3.774, 0.723, 9.549], [-5.032, 2.915, 9.55], [-2.563, 2.78, 12.499], [-6.349, 0.594, 14.586], [-2.572, 2.871, 16.988], [-6.386, 5.226, 19.431]]}, "structure_relaxed_in_r2scan": {"lattice_angstrom": [[0.0, 4.361, 0.0], [-7.553, 0.0, 0.0], [-2.623, 0.059, 34.04]], "species": ["K", "H", "H", "H", "H", "H", "H", "C", "C", "C", "C", "C", "C", "C", "C", "C", "C", "C", "C", "C", "C", "C", "C", "C", "C", "C", "C", "C", "C", "C", "C", "C", "C", "C", "C", "C", "C", "C", "C", "C", "C", "C", "C", "C", "C", "C", "C", "C", "C", "C", "C", "C", "C", "C", "C", "C", "C", "C", "C", "C", "C", "C", "C", "C", "C", "C", "C", "C", "C", "C", "C", "C", "C", "C", "C", "C", "C", "C", "C", "C", "C", "C", "C", "C", "C", "C", "C", "C", "C", "C", "C", "C", "C", "C", "C", "C", "C", "C", "C", "C", "C", "C", "C", "C", "C", "C", "C", "C", "C", "C", "C", "C", "C", "C", "C", "H", "H", "H", "H", "H", "H", "K", "K", "K", "K"], "cartesian_positions_angstrom": [[0.017, 3.002, -12.636], [-6.294, 0.724, -9.563], [-5.034, 2.908, -9.564], [-1.259, 0.724, -9.563], [-2.518, 2.908, -9.564], [-3.777, 0.729, -9.563], [-0.002, 2.905, -9.558], [-6.294, 0.725, -8.458], [-5.035, 2.907, -8.461], [-1.259, 0.725, -8.458], [-2.518, 2.907, -8.461], [-3.777, 0.729, -8.46], [-0.001, 2.905, -8.451], [-5.036, 1.454, -7.972], [-6.295, 3.632, -7.97], [-2.518, 1.454, -7.972], [-3.776, 3.636, -7.973], [-0.0, 1.451, -7.969], [-1.259, 3.632, -7.97], [-5.034, 1.452, -6.423], [0.0, 1.454, -6.421], [-6.295, 3.632, -6.421], [-2.519, 1.453, -6.424], [-3.776, 3.635, -6.424], [-1.258, 3.632, -6.421], [-5.036, -0.001, -5.91], [-6.292, 2.178, -5.91], [-3.777, 2.182, -5.91], [-7.553, 4.362, -5.909], [-2.517, 4.361, -5.91], [-1.26, 2.178, -5.91], [-5.035, 4.361, -4.367], [-6.294, 2.18, -4.367], [-3.776, 2.181, -4.368], [-1.259, 2.179, -4.367], [-2.518, -0.0, -4.368], [-7.553, -0.002, -4.366], [-3.776, 0.728, -3.854], [-5.036, 2.908, -3.854], [-1.258, 0.726, -3.854], [-2.517, 2.907, -3.854], [-6.294, 0.726, -3.854], [-7.553, 2.906, -3.853], [-3.777, 0.727, -2.313], [-5.036, 2.907, -2.313], [-1.259, 0.727, -2.313], [-2.518, 2.907, -2.313], [-6.294, 0.727, -2.313], [-7.553, 2.907, -2.313], [-2.518, 1.454, -1.799], [-3.777, 3.634, -1.799], [0.0, 1.454, -1.799], [-1.259, 3.634, -1.799], [-5.036, 1.454, -1.799], [-6.294, 3.634, -1.799], [-2.518, 1.454, -0.257], [-3.777, 3.634, -0.257], [0.0, 1.454, -0.257], [-1.259, 3.634, -0.257], [-5.036, 1.454, -0.257], [-6.294, 3.634, -0.257], [-1.259, 2.18, 0.257], [-2.518, 4.361, 0.257], [-6.294, 2.18, 0.257], [0.0, 4.361, 0.257], [-3.777, 2.18, 0.257], [-5.036, 4.361, 0.257], [-1.259, 2.18, 1.799], [-2.518, 4.361, 1.799], [-6.294, 2.18, 1.799], [0.0, 4.361, 1.799], [-3.777, 2.18, 1.799], [-5.036, 4.361, 1.799], [0.0, 2.907, 2.313], [-1.259, 0.727, 2.313], [-5.036, 2.907, 2.313], [-6.294, 0.727, 2.313], [-2.518, 2.907, 2.313], [-3.777, 0.727, 2.313], [-0.001, 2.906, 3.853], [-1.26, 0.726, 3.853], [-5.035, 2.907, 3.854], [-6.294, 0.726, 3.853], [-2.518, 2.908, 3.853], [-3.777, 0.728, 3.853], [-6.295, 3.633, 4.367], [-3.777, 3.635, 4.367], [-1.259, 3.634, 4.367], [-5.036, 1.453, 4.368], [-2.518, 1.454, 4.367], [-0.0, 1.452, 4.367], [-3.777, 3.634, 5.91], [-5.036, 1.453, 5.91], [-1.26, 3.634, 5.91], [-2.518, 1.455, 5.909], [-6.294, 3.633, 5.909], [-0.0, 1.452, 5.91], [-2.518, 4.362, 6.42], [-5.036, -0.0, 6.423], [-7.553, 4.36, 6.422], [-1.258, 2.181, 6.421], [-3.778, 2.181, 6.421], [-6.295, 2.18, 6.423], [-5.035, 4.36, 7.972], [-0.001, 4.36, 7.971], [-2.518, -0.0, 7.969], [-1.259, 2.181, 7.97], [-3.778, 2.18, 7.97], [-6.294, 2.18, 7.972], [-2.518, 2.907, 8.451], [-6.295, 0.726, 8.459], [-1.26, 0.728, 8.458], [-0.0, 2.907, 8.459], [-3.776, 0.726, 8.459], [-5.035, 2.907, 8.461], [-2.518, 2.906, 9.557], [-6.295, 0.725, 9.56], [-1.259, 0.728, 9.563], [0.001, 2.906, 9.562], [-3.776, 0.726, 9.564], [-5.037, 2.906, 9.564], [-2.574, 2.753, 12.606], [-6.356, 0.602, 14.741], [-2.585, 2.879, 16.999], [-6.388, 5.224, 19.274]]}}, {"contact_face": "(310)", "contact_strains_percent": [3.3, -5.7], "area_angstrom2": 43.9, "formula": "C176H16K6", "electron_barrier_eV": 3.05, "hole_barrier_eV": 2.25, "interface_energy_J_per_m2": -0.86, "rough_electron_barriers_at_the_semiconductors_upper_and_lower_faces_from_the_field_in_its_middle_eV": [2.97, 3.13], "k_mesh": [6, 4, 1], "largest_force_eV_per_angstrom": 0.098, "relaxation_settled": true, "thickest_mixed_layer_angstrom": 0.0, "contact_atoms": 6, "contact_atoms_over_3.6_angstrom_from_the_semiconductors": 6, "structure_from_the_learned_potential": {"lattice_angstrom": [[-5.035, 0.0, 0.0], [2.518, -8.722, 0.0], [-2.656, 1.89, 35.696]], "species": ["K", "H", "H", "H", "H", "H", "H", "H", "H", "C", "C", "C", "C", "C", "C", "C", "C", "C", "C", "C", "C", "C", "C", "C", "C", "C", "C", "C", "C", "C", "C", "C", "C", "C", "C", "C", "C", "C", "C", "C", "C", "C", "C", "C", "C", "C", "C", "C", "C", "C", "C", "C", "C", "C", "C", "C", "C", "C", "C", "C", "C", "C", "C", "C", "C", "C", "C", "C", "C", "C", "C", "C", "C", "C", "C", "C", "C", "C", "C", "C", "C", "C", "C", "C", "C", "C", "C", "C", "C", "C", "C", "C", "C", "C", "C", "C", "C", "C", "C", "C", "C", "C", "C", "C", "C", "C", "C", "C", "C", "C", "C", "C", "C", "C", "C", "C", "C", "C", "C", "C", "C", "C", "C", "C", "C", "C", "C", "C", "C", "C", "C", "C", "C", "C", "C", "C", "C", "C", "C", "C", "C", "C", "C", "C", "C", "C", "C", "C", "C", "C", "C", "C", "C", "C", "C", "C", "C", "C", "C", "C", "C", "C", "C", "C", "C", "C", "C", "C", "C", "C", "C", "C", "C", "C", "C", "C", "C", "C", "C", "C", "C", "C", "C", "C", "C", "H", "H", "H", "H", "H", "H", "H", "H", "K", "K", "K", "K", "K"], "cartesian_positions_angstrom": [[0.018, -7.402, -13.933], [0.004, -4.355, -11.61], [-2.513, -8.725, -11.61], [-1.254, -2.18, -11.603], [-2.515, -4.362, -11.601], [-3.773, -2.18, -11.604], [-1.275, -6.523, -11.608], [1.283, -6.522, -11.607], [-2.514, -0.029, -11.602], [0.002, -4.358, -10.503], [-1.257, -2.18, -10.499], [-3.774, -2.18, -10.5], [-2.515, -4.36, -10.496], [-2.516, -8.723, -10.503], [-1.257, -6.54, -10.501], [1.262, -6.539, -10.5], [-2.515, -0.003, -10.497], [-1.257, -7.995, -10.022], [0.002, -5.811, -10.02], [-3.774, -3.634, -10.018], [-1.256, -3.633, -10.018], [1.263, -7.995, -10.021], [0.003, -1.454, -10.017], [-2.515, -1.456, -10.015], [-2.515, -5.813, -10.016], [-3.774, -3.634, -8.471], [-1.257, -3.633, -8.471], [-1.257, -7.995, -8.474], [0.002, -1.454, -8.471], [0.002, -5.813, -8.472], [1.261, -7.995, -8.473], [-2.515, -5.814, -8.471], [-2.516, -1.454, -8.47], [-2.516, -2.907, -7.957], [0.002, -7.267, -7.96], [-3.775, -0.727, -7.959], [0.003, -2.908, -7.958], [1.261, -5.088, -7.959], [-2.516, -7.268, -7.959], [-1.256, -0.727, -7.958], [-1.257, -5.088, -7.959], [0.002, -2.907, -6.418], [-2.516, -2.906, -6.417], [0.002, -7.266, -6.418], [1.261, -5.086, -6.419], [-2.516, -7.267, -6.418], [-3.775, -0.726, -6.418], [-1.257, -0.726, -6.417], [-1.257, -5.086, -6.419], [0.002, -4.361, -5.906], [-1.257, -2.181, -5.905], [-2.515, -4.36, -5.906], [-3.774, -2.18, -5.905], [0.002, -8.72, -5.906], [-1.257, -6.54, -5.906], [1.261, -6.54, -5.906], [-2.515, -8.721, -5.905], [0.001, -4.361, -4.366], [-1.257, -2.18, -4.365], [-3.776, -2.18, -4.365], [-2.516, -4.361, -4.367], [0.001, -8.72, -4.365], [-2.517, -8.721, -4.366], [1.26, -6.542, -4.367], [-1.258, -6.542, -4.366], [0.001, -1.452, -3.851], [1.261, -7.994, -3.852], [0.002, -5.815, -3.853], [-2.516, -1.453, -3.852], [-1.258, -7.995, -3.852], [-2.517, -5.814, -3.852], [-3.775, -3.635, -3.852], [-1.258, -3.635, -3.852], [0.0, -1.454, -2.313], [1.259, -7.995, -2.313], [0.0, -5.814, -2.313], [-2.518, -1.454, -2.313], [-1.259, -7.995, -2.313], [-2.518, -5.814, -2.313], [-3.777, -3.634, -2.313], [-1.259, -3.634, -2.313], [-3.777, -0.727, -1.799], [-2.518, -7.268, -1.799], [1.259, -5.088, -1.799], [-1.259, -0.727, -1.799], [0.0, -7.268, -1.799], [-1.259, -5.088, -1.799], [-2.518, -2.907, -1.799], [0.0, -2.907, -1.799], [-3.777, -0.727, -0.257], [-2.518, -7.268, -0.257], [1.259, -5.088, -0.257], [-1.259, -0.727, -0.257], [0.0, -7.268, -0.257], [-1.259, -5.088, -0.257], [-2.518, -2.907, -0.257], [0.0, -2.907, -0.257], [-2.518, 0.0, 0.257], [-1.259, -6.541, 0.257], [-2.518, -4.361, 0.257], [0.0, 0.0, 0.257], [1.259, -6.541, 0.257], [0.0, -4.361, 0.257], [-1.259, -2.18, 0.257], [-3.777, -2.18, 0.257], [-2.518, 0.0, 1.799], [-1.259, -6.541, 1.799], [-2.518, -4.361, 1.799], [0.0, 0.0, 1.799], [1.259, -6.541, 1.799], [0.0, -4.361, 1.799], [-1.259, -2.18, 1.799], [-3.777, -2.18, 1.799], [1.259, -7.995, 2.313], [0.0, -5.814, 2.313], [-1.259, -3.634, 2.313], [-1.259, -7.995, 2.313], [-2.518, -5.814, 2.313], [-3.777, -3.634, 2.313], [0.0, -1.454, 2.313], [-2.518, -1.454, 2.313], [1.258, -7.995, 3.852], [-0.001, -5.814, 3.852], [-1.26, -3.635, 3.851], [-1.26, -7.994, 3.852], [-2.518, -5.813, 3.852], [-3.778, -3.634, 3.852], [-0.001, -1.455, 3.853], [-2.519, -1.454, 3.852], [-2.518, -2.908, 4.364], [-0.001, -2.909, 4.365], [-1.26, -5.088, 4.365], [-3.778, -0.726, 4.364], [1.258, -5.088, 4.365], [-0.001, -7.268, 4.365], [-2.519, -7.267, 4.365], [-1.26, -0.727, 4.365], [1.258, -5.086, 5.905], [-0.001, -2.906, 5.905], [-2.519, -7.266, 5.905], [-2.519, -2.905, 5.904], [-0.001, -7.266, 5.904], [-1.26, -5.087, 5.906], [-1.26, -0.725, 5.905], [-3.778, -0.724, 5.904], [-1.26, -2.179, 6.417], [-0.001, -4.36, 6.418], [-2.518, -4.359, 6.416], [1.257, -6.54, 6.417], [-3.778, -2.178, 6.416], [-2.519, -8.72, 6.417], [-1.26, -6.541, 6.417], [-0.001, -8.72, 6.416], [-1.261, -2.18, 7.957], [-2.52, -8.723, 7.957], [-2.52, -4.36, 7.957], [-3.779, -2.18, 7.956], [-0.002, -4.362, 7.959], [1.257, -6.542, 7.958], [-1.261, -6.542, 7.958], [-0.002, -8.723, 7.956], [-0.002, -1.455, 8.47], [-1.26, -7.996, 8.468], [-3.778, -3.633, 8.47], [-1.261, -3.633, 8.47], [-2.52, -5.814, 8.468], [1.256, -7.996, 8.468], [-2.52, -1.454, 8.469], [-0.002, -5.816, 8.472], [-0.002, -1.455, 10.016], [-1.261, -3.632, 10.016], [-2.519, -5.817, 10.014], [-3.779, -3.632, 10.016], [-1.262, -7.998, 10.014], [1.258, -7.999, 10.014], [-2.52, -1.454, 10.014], [-0.002, -5.816, 10.021], [-1.262, -5.086, 10.495], [1.259, -5.086, 10.495], [-0.002, -7.272, 10.497], [-2.52, -7.27, 10.497], [-1.261, -0.729, 10.497], [-0.002, -2.908, 10.5], [-3.779, -0.729, 10.496], [-2.52, -2.906, 10.499], [-1.285, -5.071, 11.601], [1.277, -5.073, 11.601], [0.003, -7.299, 11.602], [-1.262, -0.73, 11.601], [-3.776, -0.73, 11.6], [-0.001, -2.907, 11.605], [-2.518, -2.903, 11.601], [-2.52, -7.27, 11.605], [-0.075, -5.905, 13.969], [-0.113, -0.647, 14.839], [-2.592, -3.773, 17.331], [-0.085, -7.642, 18.43], [-0.122, -2.076, 20.926]]}, "structure_relaxed_in_r2scan": {"lattice_angstrom": [[-5.035, 0.0, 0.0], [2.518, -8.722, 0.0], [-2.664, 1.69, 36.537]], "species": ["K", "H", "H", "H", "H", "H", "H", "H", "H", "C", "C", "C", "C", "C", "C", "C", "C", "C", "C", "C", "C", "C", "C", "C", "C", "C", "C", "C", "C", "C", "C", "C", "C", "C", "C", "C", "C", "C", "C", "C", "C", "C", "C", "C", "C", "C", "C", "C", "C", "C", "C", "C", "C", "C", "C", "C", "C", "C", "C", "C", "C", "C", "C", "C", "C", "C", "C", "C", "C", "C", "C", "C", "C", "C", "C", "C", "C", "C", "C", "C", "C", "C", "C", "C", "C", "C", "C", "C", "C", "C", "C", "C", "C", "C", "C", "C", "C", "C", "C", "C", "C", "C", "C", "C", "C", "C", "C", "C", "C", "C", "C", "C", "C", "C", "C", "C", "C", "C", "C", "C", "C", "C", "C", "C", "C", "C", "C", "C", "C", "C", "C", "C", "C", "C", "C", "C", "C", "C", "C", "C", "C", "C", "C", "C", "C", "C", "C", "C", "C", "C", "C", "C", "C", "C", "C", "C", "C", "C", "C", "C", "C", "C", "C", "C", "C", "C", "C", "C", "C", "C", "C", "C", "C", "C", "C", "C", "C", "C", "C", "C", "C", "C", "C", "C", "C", "H", "H", "H", "H", "H", "H", "H", "H", "K", "K", "K", "K", "K"], "cartesian_positions_angstrom": [[0.017, -7.618, -14.858], [-0.005, -4.354, -11.614], [-2.516, -8.721, -11.615], [-1.257, -2.18, -11.614], [-2.517, -4.357, -11.614], [-3.777, -2.18, -11.615], [-1.264, -6.538, -11.613], [1.264, -6.538, -11.614], [-2.518, -0.004, -11.613], [-0.0, -4.359, -10.511], [-1.258, -2.18, -10.51], [-3.777, -2.18, -10.511], [-2.517, -4.359, -10.51], [-2.517, -8.721, -10.511], [-1.259, -6.54, -10.508], [1.259, -6.54, -10.509], [-2.517, 0.0, -10.507], [-1.258, -7.994, -10.024], [0.0, -5.812, -10.024], [-3.777, -3.634, -10.024], [-1.258, -3.634, -10.023], [1.259, -7.994, -10.024], [0.0, -1.453, -10.024], [-2.518, -1.454, -10.024], [-2.518, -5.813, -10.023], [-3.776, -3.633, -8.476], [-1.259, -3.633, -8.476], [-1.259, -7.994, -8.475], [0.0, -1.452, -8.476], [0.0, -5.813, -8.475], [1.259, -7.994, -8.475], [-2.518, -5.814, -8.475], [-2.518, -1.453, -8.475], [-2.518, -2.907, -7.962], [0.0, -7.267, -7.963], [-3.776, -0.726, -7.963], [0.0, -2.906, -7.964], [1.259, -5.086, -7.963], [-2.518, -7.267, -7.963], [-1.259, -0.726, -7.963], [-1.259, -5.086, -7.963], [0.0, -2.906, -6.422], [-2.518, -2.907, -6.421], [0.0, -7.267, -6.421], [1.259, -5.087, -6.421], [-2.518, -7.267, -6.421], [-3.777, -0.726, -6.421], [-1.259, -0.726, -6.421], [-1.259, -5.087, -6.421], [-0.0, -4.359, -5.908], [-1.259, -2.18, -5.908], [-2.518, -4.36, -5.907], [-3.777, -2.18, -5.908], [-0.0, -8.721, -5.908], [-1.258, -6.54, -5.907], [1.258, -6.54, -5.907], [-2.518, -8.721, -5.907], [-0.0, -4.36, -4.367], [-1.259, -2.18, -4.367], [-3.777, -2.18, -4.367], [-2.518, -4.361, -4.366], [-0.0, -8.722, -4.366], [-2.518, -8.721, -4.366], [1.258, -6.541, -4.366], [-1.259, -6.541, -4.366], [-0.0, -1.453, -3.853], [1.259, -7.994, -3.853], [-0.0, -5.814, -3.853], [-2.518, -1.454, -3.853], [-1.259, -7.994, -3.853], [-2.518, -5.814, -3.853], [-3.777, -3.633, -3.853], [-1.259, -3.633, -3.853], [0.0, -1.454, -2.313], [1.259, -7.995, -2.313], [0.0, -5.814, -2.313], [-2.518, -1.454, -2.313], [-1.259, -7.995, -2.313], [-2.518, -5.814, -2.313], [-3.777, -3.634, -2.313], [-1.259, -3.634, -2.313], [-3.777, -0.727, -1.799], [-2.518, -7.268, -1.799], [1.259, -5.088, -1.799], [-1.259, -0.727, -1.799], [0.0, -7.268, -1.799], [-1.259, -5.088, -1.799], [-2.518, -2.907, -1.799], [0.0, -2.907, -1.799], [-3.777, -0.727, -0.257], [-2.518, -7.268, -0.257], [1.259, -5.088, -0.257], [-1.259, -0.727, -0.257], [0.0, -7.268, -0.257], [-1.259, -5.088, -0.257], [-2.518, -2.907, -0.257], [0.0, -2.907, -0.257], [-2.518, 0.0, 0.257], [-1.259, -6.541, 0.257], [-2.518, -4.361, 0.257], [0.0, 0.0, 0.257], [1.259, -6.541, 0.257], [0.0, -4.361, 0.257], [-1.259, -2.18, 0.257], [-3.777, -2.18, 0.257], [-2.518, 0.0, 1.799], [-1.259, -6.541, 1.799], [-2.518, -4.361, 1.799], [0.0, 0.0, 1.799], [1.259, -6.541, 1.799], [0.0, -4.361, 1.799], [-1.259, -2.18, 1.799], [-3.777, -2.18, 1.799], [1.259, -7.995, 2.313], [0.0, -5.814, 2.313], [-1.259, -3.634, 2.313], [-1.259, -7.995, 2.313], [-2.518, -5.814, 2.313], [-3.777, -3.634, 2.313], [0.0, -1.454, 2.313], [-2.518, -1.454, 2.313], [1.258, -7.995, 3.853], [-0.0, -5.814, 3.853], [-1.259, -3.634, 3.853], [-1.26, -7.995, 3.853], [-2.518, -5.814, 3.853], [-3.777, -3.634, 3.853], [-0.0, -1.454, 3.853], [-2.518, -1.453, 3.853], [-2.518, -2.907, 4.367], [-0.0, -2.907, 4.367], [-1.259, -5.087, 4.366], [-3.777, -0.726, 4.367], [1.258, -5.087, 4.366], [-0.001, -7.268, 4.366], [-2.518, -7.268, 4.366], [-1.259, -0.726, 4.367], [1.258, -5.087, 5.908], [-0.001, -2.906, 5.908], [-2.519, -7.268, 5.908], [-2.518, -2.906, 5.908], [-0.001, -7.268, 5.907], [-1.26, -5.087, 5.908], [-1.26, -0.726, 5.908], [-3.778, -0.727, 5.908], [-1.26, -2.18, 6.422], [-0.001, -4.36, 6.421], [-2.519, -4.36, 6.42], [1.258, -6.541, 6.421], [-3.777, -2.18, 6.422], [-2.519, -8.721, 6.421], [-1.26, -6.541, 6.421], [-0.001, -8.721, 6.42], [-1.26, -2.18, 7.964], [-2.519, -8.722, 7.963], [-2.519, -4.361, 7.962], [-3.777, -2.18, 7.964], [-0.001, -4.361, 7.963], [1.258, -6.541, 7.963], [-1.26, -6.541, 7.963], [-0.001, -8.721, 7.962], [-0.001, -1.454, 8.475], [-1.26, -7.995, 8.475], [-3.778, -3.634, 8.475], [-1.26, -3.634, 8.475], [-2.519, -5.814, 8.474], [1.258, -7.995, 8.475], [-2.519, -1.453, 8.475], [-0.001, -5.815, 8.476], [-0.001, -1.454, 10.024], [-1.261, -3.633, 10.023], [-2.519, -5.815, 10.023], [-3.778, -3.633, 10.023], [-1.26, -7.996, 10.024], [1.258, -7.996, 10.024], [-2.519, -1.454, 10.023], [-0.002, -5.815, 10.026], [-1.261, -5.087, 10.508], [1.258, -5.087, 10.509], [-0.001, -7.27, 10.508], [-2.518, -7.268, 10.508], [-1.26, -0.728, 10.51], [-0.002, -2.908, 10.509], [-3.778, -0.728, 10.51], [-2.52, -2.907, 10.511], [-1.271, -5.084, 11.614], [1.267, -5.084, 11.615], [-0.001, -7.28, 11.614], [-1.263, -0.728, 11.615], [-3.775, -0.728, 11.615], [-0.001, -2.908, 11.614], [-2.52, -2.907, 11.615], [-2.519, -7.268, 11.615], [-0.06, -5.648, 14.336], [-0.074, -0.881, 14.993], [-2.58, -3.756, 17.59], [-0.079, -7.691, 18.355], [-0.091, -1.87, 20.908]]}}], "notes_on_the_results": {"notes": ["in cells 2 and 3 the thin contact has sheared, changed its structure or lost its order, as most atoms in its middle have left its crystal's sites, and the interface energy includes what that gained"]}, "run_times": ["structure search with the learned potential PET-MAD, 5 runs (125 to 232 atoms): 710 to 1,963 s each on 16 vCPUs (AMD EPYC, Intel Xeon).", "r²SCAN relaxation in our DFT code, 4 runs (125 to 232 atoms): 75 to 497 s each on 16 vCPUs (Intel Xeon).", "r²SCAN single point in our DFT code, 4 runs (125 to 232 atoms): 185 to 661 s each on 16 vCPUs (Intel Xeon)."]}